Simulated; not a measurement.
{"material": "amorphous SiO₂/largely crystalline HfO₂ with an oxide layer of 75% Na and 25% Ta", "family": "dipole layers between amorphous silica and largely crystalline hafnia", "design": {"dopant": "Na", "codopant": "Ta", "share": 25}, "added_cations_1e14_per_cm2": {"Na": 5.44, "Ta": 1.81}, "method": "Learned potentials made this structure. NEP89 quenched the two films, and PET-MAD relaxed them, and then, with every mass set to 25 u, melted the middle of the stack at 5000 K, held it at 3200 K for 4.5 ps, cooled it to 1400 K in 9 ps and then to 100 K, and relaxed it. r²SCAN at 500 eV (PAW, Γ point, dipole correction) then relaxed it for up to 12 steps, towards 0.12 eV/Å. Atoms tagged 0 stayed where the potentials put them, and those tagged 2 moved as one body. The undoped stacks' and crystalline oxides' values were calculated beforehand in the DFT code, with the same PAW files. A threshold shift is the vacuum step of a blank, which is the same stack with a layer of HfO₂, less this stack's.", "check_against_measurements": "This method missed its check: for six elements, differences between mean shifts were 0.32 V off, where 0.25 was allowed and predicting no change gives 0.44. That supports a large change's direction, and not its size. The other quantities are unchecked. No measured shift was compared for Na.", "limits": "There is no silicon channel, gate metal or fixed charge, and the layer was put at the interface by hand. The potentials have no explicit long-range electrostatics. PET-MAD's energies favour large dipoles more than r²SCAN's do, so it probably exaggerates differences between layers. The slab's free faces can set its gap. The melt's height is fixed by an assumed volume for each oxide, which the added thickness mostly repeats.", "note": "This is one small glass. Its step scatters from glass to glass by 0.6 to 1.2 V, depending on the layer, so only the mean of many is a prediction. A state's shares are as the DFT code divides it among the atoms, and another division would give other shares.", "zero_of_the_shifts": "The blank only adds HfO₂ to HfO₂, which should shift nothing, yet its vacuum step lies 0.26 ± 0.05 V from that of the stack with no layer, for an unknown cause. So the zero of these shifts is unsure by about that much, and those from the blank were mostly more negative than the measured ones.", "threshold_shift_of_all_cells_V": {"mean": -1.334, "standard_error": 0.088, "cells": 127, "mean_from_the_stack_with_no_layer": -1.066}, "r2SCAN": {"vacuum_step_hafnia_less_silica_eV": -1.116, "slab_gap_eV": 4.411, "highest_filled_state_shares": {"O": 0.95, "Si": 0.0, "Hf": 0.04, "Ta": 0.0, "Na": 0.01}, "lowest_empty_state_shares": {"O": 0.41, "Si": 0.0, "Hf": 0.59, "Ta": 0.0, "Na": 0.0}, "threshold_shift_V": -0.661, "largest_force_left_eV_per_angstrom": 0.077, "dopants": {"Na": {"effective_coordination_number": 4.69, "oxygen_bond_angstrom": 2.397, "share_of_its_oxygens_on_Si": 0.42, "share_of_its_oxygens_on_Hf": 0.71}, "Ta": {"effective_coordination_number": 4.72, "oxygen_bond_angstrom": 1.908, "share_of_its_oxygens_on_Si": 0.4, "share_of_its_oxygens_on_Hf": 0.6}}, "Si_O_Si_bridges": 42, "oxygens_on_one_Si": 13, "O_O_bonds": 0}, "structure_from_the_learned_potentials": {"cell_angstrom": [10.5, 10.5, 29.0], "elements": "O O Si O Si Si Si O O O O Si O O O O O O O Si O Si O Si O Si Si O O Si O Si O O O O O Si O O Si O Si Si O O Si O O O O Si Si O O O Si O Si O O O O O O O O Si O Si Si O O O O O Hf O O Hf Hf Hf O O Hf O O O O O Hf O O Hf Hf Hf Hf O O O O O Hf O Hf O O O Hf O O O O O O O Hf Hf Hf Hf Hf O Hf Hf O O O O O O Hf O O Hf O O O Hf O O Hf O O O Ta Na Na O O Na Na O O O O Ta Na O Na O", "tags": "1010111001001001011010101001001001000011101110100000010011100111011000101121211111112112222112121211112112212112222211111121211111112111122111111111111111111111", "positions_angstrom": [[3.762, 1.356, 10.093], [4.858, 1.587, 7.708], [4.936, 6.836, 9.572], [4.294, 5.002, 6.786], [0.414, 2.859, 11.666], [3.267, 1.767, 11.601], [3.315, 4.629, 17.321], [9.667, 4.363, 6.191], [8.791, 8.791, 8.334], [1.928, 2.6, 11.261], [9.619, 6.216, 7.854], [8.195, 3.984, 6.812], [4.091, 6.091, 10.733], [8.882, 0.385, 5.239], [7.023, 5.058, 6.455], [10.088, 3.454, 10.401], [2.601, 3.229, 5.975], [3.108, 0.335, 12.438], [7.666, 2.482, 10.638], [2.325, 1.642, 6.076], [2.338, 5.993, 17.356], [7.65, 1.052, 6.085], [2.755, 8.199, 11.893], [9.894, 7.629, 8.59], [5.798, 9.083, 12.721], [5.708, 5.776, 7.043], [1.197, 8.036, 6.315], [9.69, 6.274, 12.542], [0.794, 8.129, 7.912], [0.125, 5.529, 6.76], [5.736, 8.016, 10.264], [8.999, 10.402, 8.34], [2.305, 1.253, 7.679], [4.668, 7.26, 15.859], [0.942, 1.291, 5.333], [7.701, 0.554, 7.637], [5.988, 5.991, 8.631], [3.509, 1.893, 8.585], [6.809, 10.269, 10.577], [7.865, 7.829, 11.642], [3.103, 6.59, 11.931], [0.524, 9.231, 5.462], [6.584, 8.835, 11.318], [2.495, 9.398, 13.009], [0.297, 3.912, 12.91], [8.339, 3.732, 8.408], [0.591, 5.504, 12.908], [3.242, 3.494, 8.595], [4.696, 9.592, 7.151], [5.389, 7.23, 6.382], [7.774, 2.646, 6.032], [4.857, 0.524, 6.45], [4.173, 8.086, 7.059], [8.174, 5.226, 10.633], [3.883, 7.493, 8.553], [3.593, 0.827, 5.466], [8.533, 3.732, 10.008], [1.076, 5.906, 14.366], [8.859, 6.606, 11.181], [1.544, 5.079, 7.42], [6.196, 0.616, 5.552], [1.059, 9.559, 13.679], [4.221, 2.768, 12.448], [9.918, 7.271, 10.158], [0.556, 6.672, 5.694], [9.161, 0.463, 9.858], [1.68, 5.818, 11.753], [10.387, 0.167, 5.819], [2.803, 8.039, 6.198], [2.924, 4.26, 7.19], [7.978, 0.881, 10.918], [10.269, 0.291, 7.43], [5.138, 2.875, 20.4], [8.569, 1.122, 20.923], [6.134, 4.558, 21.937], [0.44, 1.342, 15.098], [1.86, 6.304, 22.914], [5.004, 6.337, 20.574], [2.043, 10.363, 17.082], [1.427, 6.568, 19.164], [5.85, 3.96, 18.659], [2.614, 6.81, 15.356], [5.477, 2.483, 17.472], [8.511, 7.917, 20.835], [9.545, 1.055, 22.692], [7.555, 2.839, 19.34], [5.262, 2.404, 14.874], [6.133, 1.057, 21.944], [8.331, 2.805, 23.038], [3.189, 8.056, 22.875], [7.022, 6.31, 21.319], [3.386, 8.736, 14.26], [3.337, 4.642, 15.544], [1.86, 9.801, 22.917], [4.071, 8.098, 20.972], [7.023, 2.806, 21.319], [1.538, 2.763, 19.136], [8.329, 6.299, 23.034], [7.139, 5.549, 19.376], [9.176, 9.949, 14.765], [5.665, 10.059, 15.529], [0.51, 0.954, 19.382], [9.546, 4.556, 22.679], [1.22, 7.989, 16.015], [6.923, 2.774, 16.0], [3.185, 1.053, 22.865], [0.108, 2.797, 21.975], [8.047, 0.628, 12.507], [7.023, 9.807, 21.322], [8.683, 4.524, 20.933], [2.525, 6.264, 20.99], [8.328, 9.801, 23.044], [0.107, 6.303, 21.978], [0.107, 9.801, 21.987], [6.132, 8.057, 21.946], [0.82, 4.55, 23.751], [4.07, 4.618, 21.088], [4.077, 1.059, 21.017], [6.495, 6.245, 16.352], [9.049, 4.579, 18.93], [4.605, 4.086, 14.066], [6.285, 4.792, 14.822], [9.545, 8.056, 22.687], [8.972, 8.25, 18.74], [3.187, 4.557, 22.863], [9.73, 9.801, 17.552], [3.156, 1.115, 19.195], [2.646, 9.871, 21.071], [9.86, 6.362, 18.437], [9.991, 2.908, 18.203], [0.572, 9.844, 15.836], [5.102, 9.837, 20.387], [0.819, 1.056, 23.761], [8.956, 1.126, 18.736], [7.58, 7.574, 17.429], [3.62, 4.372, 19.041], [0.494, 8.369, 19.405], [1.859, 2.802, 22.912], [0.818, 8.05, 23.759], [7.842, 1.321, 17.072], [1.871, 9.926, 19.006], [0.784, 4.616, 19.558], [2.314, 3.266, 17.326], [2.608, 2.848, 21.036], [9.455, 1.11, 13.928], [5.71, 0.201, 18.145], [5.798, 0.99, 13.2], [7.711, 9.89, 19.312], [6.965, 7.559, 14.799], [3.574, 1.482, 16.444], [8.998, 7.98, 13.83], [10.364, 1.492, 12.262], [3.756, 6.091, 13.35], [3.016, 8.113, 19.188], [8.356, 2.457, 14.568], [5.375, 8.575, 14.572], [0.581, 3.503, 15.767], [7.534, 4.436, 17.137], [7.721, 9.648, 16.33], [4.956, 5.208, 17.305]]}, "structure_after_r2SCAN": {"cell_angstrom": [10.5, 10.5, 29.0], "elements": "O O Si O Si Si Si O O O O Si O O O O O O O Si O Si O Si O Si Si O O Si O Si O O O O O Si O O Si O Si Si O O Si O O O O Si Si O O O Si O Si O O O O O O O O Si O Si Si O O O O O Hf O O Hf Hf Hf O O Hf O O O O O Hf O O Hf Hf Hf Hf O O O O O Hf O Hf O O O Hf O O O O O O O Hf Hf Hf Hf Hf O Hf Hf O O O O O O Hf O O Hf O O O Hf O O Hf O O O Ta Na Na O O Na Na O O O O Ta Na O Na O", "tags": "1010111001001001011010101001001001000011101110100000010011100111011000101121211111112112222112121211112112212112222211111121211111112111122111111111111111111111", "positions_angstrom": [[3.791, 1.356, 10.079], [4.858, 1.587, 7.708], [4.975, 6.878, 9.56], [4.294, 5.002, 6.786], [0.517, 2.942, 11.591], [3.367, 1.844, 11.582], [3.571, 4.698, 17.224], [9.667, 4.363, 6.191], [8.791, 8.791, 8.334], [2.052, 2.722, 11.25], [9.619, 6.216, 7.854], [8.195, 3.984, 6.812], [4.175, 6.131, 10.743], [8.882, 0.385, 5.239], [7.023, 5.058, 6.455], [10.189, 3.528, 10.32], [2.601, 3.229, 5.975], [3.203, 0.434, 12.443], [7.789, 2.502, 10.68], [2.325, 1.642, 6.076], [2.573, 6.05, 17.265], [7.65, 1.052, 6.085], [2.881, 8.288, 11.832], [9.894, 7.629, 8.59], [5.846, 9.148, 12.665], [5.708, 5.776, 7.043], [1.197, 8.036, 6.315], [9.75, 6.331, 12.554], [0.794, 8.129, 7.912], [0.125, 5.529, 6.76], [5.781, 8.094, 10.187], [8.999, 10.402, 8.34], [2.305, 1.253, 7.679], [4.836, 7.357, 15.796], [0.942, 1.291, 5.333], [7.701, 0.554, 7.637], [5.988, 5.991, 8.631], [3.509, 1.893, 8.585], [6.896, 10.322, 10.567], [7.888, 7.842, 11.605], [3.18, 6.676, 11.911], [0.524, 9.231, 5.462], [6.633, 8.878, 11.274], [2.62, 9.471, 12.959], [0.374, 3.979, 12.846], [8.339, 3.732, 8.408], [0.668, 5.571, 12.898], [3.242, 3.494, 8.595], [4.696, 9.592, 7.151], [5.389, 7.23, 6.382], [7.774, 2.646, 6.032], [4.857, 0.524, 6.45], [4.173, 8.086, 7.059], [8.228, 5.236, 10.648], [3.883, 7.493, 8.553], [3.593, 0.827, 5.466], [8.606, 3.757, 10.0], [1.195, 5.927, 14.356], [8.902, 6.624, 11.189], [1.544, 5.079, 7.42], [6.196, 0.616, 5.552], [1.161, 9.592, 13.59], [4.37, 2.835, 12.378], [9.956, 7.281, 10.156], [0.556, 6.672, 5.694], [9.239, 0.47, 9.837], [1.741, 5.936, 11.741], [10.387, 0.167, 5.819], [2.803, 8.039, 6.198], [2.924, 4.26, 7.19], [8.098, 0.893, 10.931], [10.269, 0.291, 7.43], [5.399, 2.962, 20.294], [8.828, 1.217, 20.803], [6.398, 4.647, 21.82], [0.677, 1.426, 14.964], [2.124, 6.393, 22.796], [5.271, 6.425, 20.457], [2.258, 10.456, 16.971], [1.672, 6.66, 19.066], [6.102, 4.065, 18.563], [2.778, 6.87, 15.292], [5.729, 2.611, 17.359], [8.769, 8.007, 20.715], [9.809, 1.144, 22.574], [7.812, 2.948, 19.225], [5.502, 2.526, 14.767], [6.397, 1.146, 21.827], [8.595, 2.894, 22.921], [3.453, 8.145, 22.758], [7.286, 6.399, 21.201], [3.509, 8.838, 14.218], [3.561, 4.701, 15.455], [2.124, 9.89, 22.8], [4.334, 8.188, 20.858], [7.287, 2.895, 21.202], [1.794, 2.84, 19.038], [8.593, 6.389, 22.917], [7.41, 5.646, 19.258], [9.357, 10.065, 14.754], [5.802, 10.189, 15.499], [0.775, 1.034, 19.29], [9.81, 4.645, 22.561], [1.389, 8.059, 15.955], [7.174, 2.89, 15.894], [3.449, 1.142, 22.747], [0.372, 2.886, 21.858], [8.201, 0.577, 12.505], [7.287, 9.896, 21.205], [8.951, 4.617, 20.814], [2.792, 6.356, 20.877], [8.592, 9.89, 22.927], [0.371, 6.392, 21.861], [0.371, 9.89, 21.869], [6.396, 8.146, 21.828], [1.084, 4.64, 23.634], [4.336, 4.709, 20.985], [4.343, 1.149, 20.909], [6.712, 6.349, 16.234], [9.314, 4.668, 18.808], [4.815, 4.179, 13.973], [6.484, 4.931, 14.688], [9.809, 8.145, 22.57], [9.225, 8.338, 18.629], [3.451, 4.646, 22.746], [9.952, 9.919, 17.466], [3.436, 1.19, 19.078], [2.914, 9.954, 20.958], [10.121, 6.457, 18.346], [10.255, 2.987, 18.095], [0.774, 9.925, 15.76], [5.367, 9.924, 20.274], [1.083, 1.145, 23.643], [9.225, 1.21, 18.625], [7.841, 7.655, 17.31], [3.895, 4.458, 18.932], [0.748, 8.47, 19.293], [2.122, 2.892, 22.794], [1.082, 8.139, 23.641], [8.088, 1.442, 16.964], [2.143, 10.009, 18.902], [1.047, 4.701, 19.449], [2.58, 3.328, 17.24], [2.875, 2.934, 20.923], [9.656, 1.184, 13.857], [5.953, 0.361, 18.056], [5.928, 1.058, 13.131], [7.954, 9.982, 19.201], [7.119, 7.708, 14.714], [3.848, 1.541, 16.343], [9.144, 8.155, 13.732], [10.464, 1.55, 12.128], [3.841, 6.204, 13.329], [3.274, 8.194, 19.068], [8.571, 2.562, 14.437], [5.506, 8.696, 14.546], [0.902, 3.583, 15.646], [7.787, 4.55, 17.003], [7.884, 9.757, 16.284], [5.198, 5.299, 17.191]]}, "run_times": ["melt and quench of 2 cells with the learned potential PET-MAD, 64 runs (160 atoms): 1,994 to 6,026 s each on 4 vCPUs (AMD EPYC, Intel Xeon).", "r²SCAN relaxation, 127 runs (160 atoms): 106 to 1,113 s each on 16 vCPUs (AMD EPYC, Intel Xeon).", "HSE06 single point, 4 runs (160 atoms): 590 to 739 s each on 16 vCPUs (AMD EPYC, Intel Xeon)."]}